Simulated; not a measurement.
{"material": "amorphous SiO₂/largely crystalline HfO₂ with an oxide layer of 75% Nb and 25% Zr", "family": "dipole layers between amorphous silica and largely crystalline hafnia", "design": {"dopant": "Nb", "codopant": "Zr", "share": 25}, "added_cations_1e14_per_cm2": {"Nb": 5.44, "Zr": 1.81}, "method": "Learned potentials made this structure. NEP89 quenched the two films, and PET-MAD relaxed them, and then, with every mass set to 25 u, melted the middle of the stack at 5000 K, held it at 3200 K for 4.5 ps, cooled it to 1400 K in 9 ps and then to 100 K, and relaxed it. r²SCAN at 500 eV (PAW, Γ point, dipole correction) then relaxed it for up to 12 steps, towards 0.12 eV/Å. Atoms tagged 0 stayed where the potentials put them, and those tagged 2 moved as one body. The undoped stacks' and crystalline oxides' values were calculated beforehand in the DFT code, with the same PAW files. A threshold shift is the vacuum step of a blank, which is the same stack with a layer of HfO₂, less this stack's.", "check_against_measurements": "This method missed its check: for six elements, differences between mean shifts were 0.32 V off, where 0.25 was allowed and predicting no change gives 0.44. That supports a large change's direction, and not its size. The other quantities are unchecked. No measured shift was compared for Nb. No measured shift was compared for Zr.", "limits": "There is no silicon channel, gate metal or fixed charge, and the layer was put at the interface by hand. The potentials have no explicit long-range electrostatics. PET-MAD's energies favour large dipoles more than r²SCAN's do, so it probably exaggerates differences between layers. The slab's free faces can set its gap. The melt's height is fixed by an assumed volume for each oxide, which the added thickness mostly repeats.", "note": "This is one small glass. Its step scatters from glass to glass by 0.6 to 1.2 V, depending on the layer, so only the mean of many is a prediction. A state's shares are as the DFT code divides it among the atoms, and another division would give other shares.", "zero_of_the_shifts": "The blank only adds HfO₂ to HfO₂, which should shift nothing, yet its vacuum step lies 0.26 ± 0.05 V from that of the stack with no layer, for an unknown cause. So the zero of these shifts is unsure by about that much, and those from the blank were mostly more negative than the measured ones. This layer's mean shift is negative from the blank and positive from the stack with no layer, so the calculation doesn't show which way it moves a threshold.", "threshold_shift_of_all_cells_V": {"mean": -0.156, "standard_error": 0.06, "cells": 126, "mean_from_the_stack_with_no_layer": 0.112}, "r2SCAN": {"vacuum_step_hafnia_less_silica_eV": -1.238, "slab_gap_eV": 3.505, "highest_filled_state_shares": {"O": 0.95, "Si": 0.0, "Hf": 0.05, "Nb": 0.0, "Zr": 0.0}, "lowest_empty_state_shares": {"O": 0.32, "Si": 0.0, "Hf": 0.01, "Nb": 0.62, "Zr": 0.04}, "threshold_shift_V": 0.287, "largest_force_left_eV_per_angstrom": 0.12, "dopants": {"Nb": {"effective_coordination_number": 4.66, "oxygen_bond_angstrom": 1.909, "share_of_its_oxygens_on_Si": 0.3, "share_of_its_oxygens_on_Hf": 0.3}, "Zr": {"effective_coordination_number": 5.48, "oxygen_bond_angstrom": 2.094, "share_of_its_oxygens_on_Si": 0.08, "share_of_its_oxygens_on_Hf": 0.58}}, "Si_O_Si_bridges": 44, "oxygens_on_one_Si": 8, "O_O_bonds": 0}, "structure_from_the_learned_potentials": {"cell_angstrom": [10.5, 10.5, 30.0], "elements": "O O O O Si O O Si O O O Si O O Si O O Si O O O O O O O O O O Si O Si O Si O O Si O Si O O O O Si O Si O O Si O O Si Si Si O O Si O O O O O Si Si O Si Si O Si Si Si O O O O O O O O O O Hf Hf Hf Hf Hf O Hf O O Hf Hf O O O O O O O O Hf O O O Hf Hf O Hf O O Hf Hf O Hf O O Hf O O O O O O Hf O O Hf Hf Hf O O Hf Hf Hf O Hf O O O O O O O O O O Nb Nb O O O Zr O O O O Nb O O O O O O O O O O Nb Nb Zr O Nb", "tags": "010000101011000010001100101101100111011101101010101010001111111000110110212121212221211122121222221122121221111222212111122112112111222211111221111111111111111111111111111", "positions_angstrom": [[1.927, 1.31, 7.807], [8.628, 6.076, 12.56], [3.949, 4.829, 6.036], [0.362, 1.265, 5.686], [1.901, 1.433, 6.174], [4.692, 8.739, 5.552], [9.24, 1.168, 18.346], [2.369, 4.428, 6.166], [0.403, 1.497, 12.7], [0.579, 6.617, 7.61], [0.44, 6.802, 11.784], [5.225, 5.226, 11.803], [9.398, 4.539, 7.387], [5.057, 4.369, 8.237], [8.849, 8.543, 6.232], [2.846, 0.21, 5.66], [9.345, 2.096, 16.017], [0.757, 1.27, 8.924], [10.086, 7.746, 5.51], [2.122, 8.178, 6.031], [9.049, 0.256, 11.492], [5.938, 6.153, 12.905], [7.41, 8.107, 5.599], [7.438, 3.297, 8.612], [5.519, 2.478, 10.093], [5.612, 6.641, 6.846], [4.918, 8.058, 9.862], [2.427, 8.126, 10.624], [5.364, 5.053, 6.806], [2.24, 3.591, 11.251], [5.196, 1.082, 10.796], [6.166, 9.104, 7.67], [8.04, 3.655, 7.135], [3.922, 1.452, 11.768], [0.607, 5.238, 9.694], [8.965, 8.07, 9.398], [9.86, 1.13, 8.119], [0.151, 0.282, 11.687], [6.448, 0.373, 11.563], [0.46, 2.738, 9.557], [2.357, 2.89, 5.612], [7.81, 9.109, 9.906], [9.669, 5.883, 11.34], [6.804, 4.389, 6.325], [3.331, 2.903, 12.257], [1.598, 4.3, 7.622], [4.249, 8.374, 12.506], [5.981, 8.136, 6.362], [7.677, 8.619, 12.362], [1.528, 5.65, 5.411], [4.538, 8.473, 14.101], [9.491, 1.085, 6.532], [6.082, 3.778, 9.373], [8.904, 10.156, 6.08], [3.611, 9.394, 7.858], [0.962, 7.053, 6.093], [4.595, 3.885, 12.454], [10.431, 8.554, 9.888], [8.858, 6.55, 10.04], [0.974, 0.413, 10.26], [6.25, 4.856, 10.581], [7.712, 9.866, 11.346], [3.901, 7.677, 11.076], [8.875, 8.168, 7.806], [4.966, 9.235, 8.749], [0.256, 5.11, 8.125], [3.973, 6.075, 11.217], [0.8, 3.874, 10.602], [3.306, 9.262, 6.258], [0.91, 8.198, 11.134], [4.876, 0.104, 9.581], [8.444, 2.309, 6.312], [2.53, 6.626, 24.527], [0.803, 8.383, 18.957], [2.526, 1.377, 24.53], [3.932, 9.96, 14.533], [6.028, 9.066, 24.585], [9.495, 5.592, 20.966], [4.275, 1.416, 22.575], [0.671, 5.556, 19.089], [9.529, 5.255, 23.055], [4.278, 2.67, 24.159], [0.779, 7.918, 24.157], [9.454, 4.458, 19.241], [7.777, 7.919, 24.157], [9.424, 4.712, 17.107], [0.774, 6.971, 20.489], [7.791, 5.719, 19.08], [7.777, 1.419, 22.574], [0.778, 2.668, 24.158], [0.736, 1.725, 20.493], [2.529, 9.067, 24.589], [0.761, 3.074, 18.716], [0.78, 4.14, 22.769], [0.774, 1.418, 22.573], [2.528, 3.818, 24.587], [9.527, 6.623, 24.527], [7.775, 6.668, 22.572], [7.768, 8.811, 19.317], [2.511, 9.519, 19.355], [6.026, 6.625, 24.527], [9.528, 3.814, 24.58], [9.598, 8.093, 20.714], [2.53, 0.005, 23.06], [9.648, 9.539, 19.137], [6.028, 1.376, 24.53], [6.028, 5.255, 23.056], [9.5, 0.298, 20.828], [5.929, 8.075, 20.74], [7.8, 7.121, 20.536], [4.263, 1.821, 20.444], [7.778, 9.392, 22.769], [6.028, 0.005, 23.06], [9.529, 9.063, 24.58], [6.029, 3.817, 24.584], [7.757, 1.656, 20.356], [4.276, 6.666, 22.57], [4.297, 3.399, 18.955], [2.548, 8.046, 20.784], [7.056, 3.243, 16.229], [5.956, 5.504, 20.97], [4.278, 4.14, 22.77], [4.278, 7.917, 24.157], [0.983, 0.397, 18.854], [4.178, 0.312, 19.127], [7.778, 2.67, 24.158], [5.855, 9.522, 19.24], [6.091, 4.395, 19.296], [4.278, 9.39, 22.77], [3.905, 7.367, 15.102], [2.425, 4.371, 19.002], [4.319, 6.891, 20.471], [9.53, 0.005, 23.058], [0.782, 9.391, 22.771], [2.528, 5.254, 23.057], [7.778, 4.141, 22.768], [2.399, 0.28, 20.97], [6.12, 8.465, 14.453], [6.123, 0.275, 20.922], [2.452, 2.803, 20.571], [1.28, 3.106, 16.012], [9.528, 1.373, 24.53], [0.777, 6.666, 22.573], [2.7, 5.483, 20.707], [8.985, 9.328, 17.157], [2.592, 10.326, 15.813], [8.601, 4.25, 15.588], [2.597, 8.923, 17.024], [4.129, 8.296, 18.901], [6.797, 0.776, 18.54], [3.966, 7.138, 17.121], [7.108, 0.408, 15.82], [2.523, 2.786, 13.664], [6.082, 2.822, 20.686], [8.523, 8.07, 14.882], [7.495, 9.064, 16.103], [6.056, 8.517, 17.208], [7.705, 3.16, 18.753], [10.052, 4.288, 11.561], [5.002, 6.013, 18.653], [7.634, 5.679, 15.007], [9.493, 2.883, 20.616], [2.802, 1.175, 16.937], [2.784, 5.668, 17.463], [0.726, 9.37, 12.257], [0.91, 0.583, 15.26], [7.484, 7.132, 13.546], [0.757, 2.526, 14.326], [0.519, 1.686, 17.228], [9.93, 3.86, 14.193], [7.732, 1.681, 17.1]]}, "structure_after_r2SCAN": {"cell_angstrom": [10.5, 10.5, 30.0], "elements": "O O O O Si O O Si O O O Si O O Si O O Si O O O O O O O O O O Si O Si O Si O O Si O Si O O O O Si O Si O O Si O O Si Si Si O O Si O O O O O Si Si O Si Si O Si Si Si O O O O O O O O O O Hf Hf Hf Hf Hf O Hf O O Hf Hf O O O O O O O O Hf O O O Hf Hf O Hf O O Hf Hf O Hf O O Hf O O O O O O Hf O O Hf Hf Hf O O Hf Hf Hf O Hf O O O O O O O O O O Nb Nb O O O Zr O O O O Nb O O O O O O O O O O Nb Nb Zr O Nb", "tags": "010000101011000010001100101101100111011101101010101010001111111000110110212121212221211122121222221122121221111222212111122112112111222211111221111111111111111111111111111", "positions_angstrom": [[1.927, 1.31, 7.807], [8.657, 6.117, 12.568], [3.949, 4.829, 6.036], [0.362, 1.265, 5.686], [1.901, 1.433, 6.174], [4.692, 8.739, 5.552], [9.18, 1.132, 18.439], [2.369, 4.428, 6.166], [0.44, 1.487, 12.728], [0.579, 6.617, 7.61], [0.471, 6.803, 11.776], [5.239, 5.237, 11.812], [9.398, 4.539, 7.387], [5.057, 4.369, 8.237], [8.849, 8.543, 6.232], [2.846, 0.21, 5.66], [9.312, 2.06, 16.132], [0.757, 1.27, 8.924], [10.086, 7.746, 5.51], [2.122, 8.178, 6.031], [9.048, 0.276, 11.5], [5.971, 6.149, 12.916], [7.41, 8.107, 5.599], [7.438, 3.297, 8.612], [5.533, 2.485, 10.103], [5.612, 6.641, 6.846], [4.926, 8.098, 9.908], [2.454, 8.173, 10.678], [5.364, 5.053, 6.806], [2.254, 3.581, 11.264], [5.208, 1.081, 10.788], [6.166, 9.104, 7.67], [8.04, 3.655, 7.135], [3.942, 1.457, 11.772], [0.639, 5.229, 9.688], [8.987, 8.057, 9.401], [9.86, 1.13, 8.119], [0.149, 0.294, 11.699], [6.45, 0.354, 11.553], [0.468, 2.736, 9.564], [2.357, 2.89, 5.612], [7.835, 9.065, 9.961], [9.691, 5.892, 11.35], [6.804, 4.389, 6.325], [3.347, 2.902, 12.274], [1.598, 4.3, 7.622], [4.254, 8.345, 12.594], [5.981, 8.136, 6.362], [7.693, 8.663, 12.465], [1.528, 5.65, 5.411], [4.522, 8.431, 14.2], [9.491, 1.085, 6.532], [6.085, 3.782, 9.375], [8.904, 10.156, 6.08], [3.611, 9.394, 7.858], [0.962, 7.053, 6.093], [4.606, 3.896, 12.462], [10.462, 8.539, 9.869], [8.892, 6.53, 10.027], [0.967, 0.417, 10.267], [6.247, 4.869, 10.577], [7.727, 9.854, 11.385], [3.919, 7.701, 11.13], [8.875, 8.168, 7.806], [4.966, 9.235, 8.749], [0.256, 5.11, 8.125], [3.987, 6.097, 11.241], [0.817, 3.872, 10.606], [3.306, 9.262, 6.258], [0.923, 8.209, 11.138], [4.891, 0.126, 9.553], [8.444, 2.309, 6.312], [2.417, 6.624, 24.66], [0.705, 8.353, 19.094], [2.413, 1.375, 24.663], [3.914, 9.911, 14.647], [5.915, 9.065, 24.718], [9.379, 5.575, 21.086], [4.162, 1.415, 22.708], [0.568, 5.513, 19.229], [9.416, 5.253, 23.188], [4.165, 2.668, 24.292], [0.666, 7.917, 24.29], [9.345, 4.434, 19.344], [7.664, 7.918, 24.29], [9.346, 4.667, 17.206], [0.675, 6.947, 20.62], [7.683, 5.686, 19.206], [7.664, 1.417, 22.708], [0.665, 2.667, 24.291], [0.635, 1.698, 20.609], [2.416, 9.065, 24.722], [0.687, 3.033, 18.809], [0.667, 4.139, 22.902], [0.661, 1.416, 22.706], [2.416, 3.816, 24.72], [9.414, 6.622, 24.66], [7.662, 6.667, 22.706], [7.674, 8.776, 19.468], [2.419, 9.491, 19.482], [5.913, 6.624, 24.66], [9.415, 3.813, 24.714], [9.5, 8.072, 20.851], [2.418, 0.003, 23.193], [9.548, 9.504, 19.267], [5.915, 1.375, 24.663], [5.915, 5.254, 23.189], [9.391, 0.286, 20.949], [5.82, 8.056, 20.867], [7.701, 7.09, 20.67], [4.16, 1.8, 20.578], [7.665, 9.39, 22.902], [5.915, 0.004, 23.193], [9.416, 9.062, 24.714], [5.916, 3.815, 24.717], [7.646, 1.638, 20.49], [4.163, 6.665, 22.703], [4.192, 3.359, 19.092], [2.455, 8.027, 20.913], [7.043, 3.191, 16.304], [5.846, 5.484, 21.097], [4.165, 4.138, 22.903], [4.165, 7.916, 24.29], [0.903, 0.368, 18.961], [4.087, 0.287, 19.271], [7.666, 2.668, 24.291], [5.767, 9.491, 19.366], [5.985, 4.367, 19.426], [4.165, 9.388, 22.904], [3.878, 7.333, 15.206], [2.32, 4.346, 19.141], [4.216, 6.868, 20.597], [9.417, 0.003, 23.191], [0.669, 9.39, 22.904], [2.416, 5.253, 23.19], [7.665, 4.14, 22.901], [2.284, 0.262, 21.094], [6.107, 8.407, 14.548], [6.02, 0.263, 21.048], [2.34, 2.786, 20.704], [1.291, 3.044, 16.09], [9.415, 1.371, 24.663], [0.664, 6.664, 22.706], [2.59, 5.468, 20.845], [8.9, 9.254, 17.3], [2.546, 10.255, 15.907], [8.599, 4.17, 15.651], [2.499, 8.861, 17.13], [4.036, 8.267, 19.013], [6.737, 0.732, 18.67], [3.861, 7.091, 17.232], [7.086, 0.349, 15.948], [2.561, 2.78, 13.7], [5.983, 2.808, 20.817], [8.5, 7.996, 15.013], [7.433, 8.994, 16.218], [6.001, 8.47, 17.334], [7.604, 3.121, 18.862], [10.076, 4.299, 11.568], [4.894, 5.972, 18.78], [7.668, 5.586, 14.99], [9.394, 2.862, 20.711], [2.77, 1.09, 17.04], [2.672, 5.642, 17.593], [0.694, 9.37, 12.259], [0.885, 0.556, 15.333], [7.509, 7.12, 13.608], [0.808, 2.485, 14.388], [0.48, 1.654, 17.32], [9.96, 3.791, 14.274], [7.683, 1.64, 17.218]]}, "run_times": ["melt and quench of 2 cells with the learned potential PET-MAD, 64 runs (171 atoms): 4,089 to 6,558 s each on 4 vCPUs (AMD EPYC).", "r²SCAN relaxation, 128 runs (171 atoms): 105 to 1,025 s each on 16 vCPUs (AMD EPYC, Intel Xeon).", "HSE06 single point, 4 runs (171 atoms): 503 to 756 s each on 16 vCPUs (AMD EPYC)."]}